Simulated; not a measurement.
{"series": "SiHCl3* → SiCl3* + H* on Mo₃Si(110)", "what_changes": "the layer that covers the face", "about": "These values are gathered from the members' own records, and the series may have further members that aren't given here. A pair of members is compared in the methods that have both. The methods disagree on it if two put it in opposite orders, each by more than any stated margin, and it's otherwise too close to tell if one is within that margin. Signs are counted likewise. A percentage is null where the mean size is within the margin. Agreement between methods doesn't show that they're right.", "quantities": [{"quantity": "the top above the free molecule, in eV", "methods_and_checks": ["Plane-wave PAW DFT. rev-vdW-DF2 made the structures and vibrations, from starts that learned potentials proposed, and r²SCAN+rVV10, optB88-vdW and RPBE are single points on those structures. optB88-vdW is close kin to rev-vdW-DF2, so their agreement shows little. RPBE has no dispersion, so it binds large fragments too weakly, to the slab and to each other. A star marks what is adsorbed. Energies are electronic, with no zero-point energy unless they say so. PET-MAD ran with D3 dispersion. A covered cell keeps its whole layer, and no barrier to getting through that is counted. Against 15 barriers of small molecules on Ru, Rh, Ir and NiAl, derived from measurements (three are those of functionals that match molecular beams, one of them RPBE), the mean absolute error was 0.41 eV (46% of the mean size) in rev-vdW-DF2, 0.50 (55%) in r²SCAN+rVV10, 0.35 (39%) in optB88-vdW and 0.16 (18%) in RPBE. On average rev-vdW-DF2 put the 7 from the gas 0.56 eV (77%) too low, the 5 splittings on the surface 0.29 eV (31%) too low and the 3 recombinations 0.28 eV (22%) too high. In rev-vdW-DF2, 29 differences between them of over 0.2 eV (0.87 on average) were 58% off, and 86% had the right sign. So rev-vdW-DF2 missed our pass mark (0.2 eV and 25%, with differences under 50% off and 85% right in sign). RPBE met it. Trends between faces are barely tested. No measured case had a halogen, a precursor or a large ligand, or was on Mo or a silicide. That check is of clean faces. Among spectators only two values were checked, water's binding among O on Ru and CO's barrier to burning among O on Rh (with 0.44 of a layer, against the measured 0.5), and the mean absolute error was 0.18 eV (20% of the mean size) in rev-vdW-DF2, 0.33 (37%) in r²SCAN+rVV10, 0.18 (21%) in optB88-vdW and 0.27 (30%) in RPBE. These are too few for a pass."], "members": [{"member": "none", "note": "The saddle's mode hardly changes the reacting Si–H distance, so it's mainly another motion, such as a turn, a slide or an approach to the slab.", "rev-vdW-DF2": -0.49, "r²SCAN+rVV10": -0.53, "optB88-vdW": -0.54, "RPBE": 0.29}, {"member": "CO*, 4 in the cell, or 3.0 a nm²", "note": "Its own record lists doubts.", "rev-vdW-DF2": -0.47, "r²SCAN+rVV10": -0.5, "optB88-vdW": -0.52, "RPBE": 0.52}, {"member": "N(CH3)2*, 5 in the cell, or 3.7 a nm²", "note": "Its own record lists doubts. ", "rev-vdW-DF2": 0.26, "r²SCAN+rVV10": 0.14, "optB88-vdW": 0.06, "RPBE": 1.51}, {"member": "PF3*, 5 in the cell, or 3.7 a nm²", "note": "Its own record lists doubts.", "rev-vdW-DF2": -0.13, "r²SCAN+rVV10": -0.15, "optB88-vdW": -0.23, "RPBE": 1.39}, {"member": "I*, 8 in the cell, or 5.9 a nm²", "note": "Its own record lists doubts. ", "rev-vdW-DF2": 1.31, "r²SCAN+rVV10": 1.45, "optB88-vdW": 1.29, "RPBE": 2.88}, {"member": "Br*, 10 in the cell, or 7.4 a nm²", "note": "The reactants are still whole on both sides of this saddle, so it only changes how they're bound. Its own record lists doubts. ", "rev-vdW-DF2": 1.0, "r²SCAN+rVV10": 1.0, "optB88-vdW": 0.99, "RPBE": 2.71}, {"member": "C*, 12 in the cell, or 8.9 a nm²", "note": "Its own record lists doubts.", "rev-vdW-DF2": 0.13, "r²SCAN+rVV10": 0.17, "optB88-vdW": 0.04, "RPBE": 0.97}, {"member": "Cl*, 12 in the cell, or 8.9 a nm²", "note": "The reactants are still whole on both sides of this saddle, so it only changes how they're bound. Its own record lists doubts. ", "rev-vdW-DF2": 2.28, "r²SCAN+rVV10": 2.4, "optB88-vdW": 2.44, "RPBE": 4.43}, {"member": "Si*, 12 in the cell, or 8.9 a nm²", "rev-vdW-DF2": -0.07, "r²SCAN+rVV10": -0.04, "optB88-vdW": -0.1}, {"member": "N*, 16 in the cell, or 11.8 a nm²", "note": "Its own record lists doubts.", "rev-vdW-DF2": 0.06, "r²SCAN+rVV10": 0.03, "optB88-vdW": -0.04, "RPBE": 0.82}, {"member": "F*, 20 in the cell, or 14.8 a nm²", "note": "Its own record lists doubts. ", "r²SCAN+rVV10": 0.85, "RPBE": 2.81}, {"member": "O*, 22 in the cell, or 16.3 a nm²", "note": "On the lowest proposed path DFT couldn't converge this step's saddle, so the barrier is only an estimate, which may be too high or too low. Its own record lists doubts. ", "rev-vdW-DF2": 0.01, "r²SCAN+rVV10": -0.04, "optB88-vdW": -0.33, "RPBE": 0.81}]}]}